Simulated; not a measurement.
{"conductor": "Cu (fcc)", "boundary": "Σ77 (8-23)[11-2] symmetric tilt boundary", "disorientation_deg": 48.5, "series": ["The resistance of grain boundaries in Cu (fcc): symmetric tilt about [11-2]", "The resistance of the Σ77 (8-23)[11-2] symmetric tilt boundary in cubic conductors"], "method": "Landauer transmission at zero bias between two semi-infinite perfect crystals, from plane-wave PAW DFT in our DFT code, in r²SCAN, PBEsol and LAK (the meta-GGA of Lebeda, Aschebrock and Kümmel), all on one structure. The junction's potential comes from a slab of 264 atoms, with about 15 Å or more of each crystal, k-points that span 38 Å or more, a Gaussian smearing of 0.1 eV and no search for lower electronic states. The program then solved that slab again with Fermi–Dirac occupations at 300 K, on k-points that it chose for an error of 1% in the resistance (98 inequivalent ones in r²SCAN, where the table of runs counts the first run's). Each crystal's potential comes from a bulk run of its own. The plane waves fade out smoothly around 450 eV in r²SCAN, 360 eV in PBEsol and 570 eV in LAK. The conductance per area, G, is averaged over the electrons' energies at 300 K, with the atoms at rest, and is summed over 1,158 inequivalent k-points in r²SCAN, which the program refined. With G₁ and G₂ the perfect crystals' ballistic conductances, the specific resistance is 1/G − (1/G₁ + 1/G₂)/2, a formula that takes the arriving electrons' directions to be randomised. 1 fΩ m² is 10⁻¹⁵ Ω m².", "structure_found_by": "The clean boundary is flat, ordered and at 0 K. 720 trials on interatomic potentials, ranked by the learned potential PET-MAD, proposed its forms. r²SCAN relaxed the best in a periodic bicrystal, whose boundaries are about 12 Å apart, and this is the lowest that ended soundly, or the simplest that ties with it. It was then set between two perfect crystals at r²SCAN's lattice, which were held at the offset of that bicrystal's grains, and r²SCAN relaxed the 24 Å between them again, in a slab with about 7 Å or more of each.", "tests": "On 15 ordered grain boundaries in 11 conductors, 25 Å of each crystal in the slab changed the resistance by at most 0.5%. Relaxing a region about 10 Å thicker around each of those boundaries changed its resistance by at most 2%. As a second code, SIESTA with TBtrans repeated 200 of our smaller ordered boundaries in PBEsol, on the same structures and by the same formula. Of those, 95 had a guest, and 183 were drawn at random. It gave no result on 2 more. Our DFT code's whole resistance differed from SIESTA's by a median 1.3%, and by at most 20%.", "lab_check": "This method missed its lab check. As a share of what measured polycrystals show for each boundary crossed, which is itself uncertain by up to twofold, the median resistance of clean coincidence boundaries was about 90% in Al, 20% in Cu and 20% in Ni. Against less certain measurements it was about 50% in Au and 80% in Mo. Aluminium's coherent twin resisted 9 times as much as in its one measurement, in each of two programs. Earlier studies by this method missed too, as real boundaries in bulk metals resisted more than the calculated ones.", "results": {"r²SCAN": {"specific_resistance_fOhm_m2": 0.144, "conductance_per_fOhm_m2": 0.9777, "perfect_crystal's_ballistic_conductance_per_fOhm_m2": 1.14, "percent_of_channels_reflected": 14.1, "program's_estimate_of_the_k_sum's_error_in_the_conductance_percent": 0.3}, "PBEsol": {"specific_resistance_fOhm_m2": 0.142, "conductance_per_fOhm_m2": 0.9811, "perfect_crystal's_ballistic_conductance_per_fOhm_m2": 1.14, "percent_of_channels_reflected": 14.0, "program's_estimate_of_the_k_sum's_error_in_the_conductance_percent": 0.3}, "LAK": {"specific_resistance_fOhm_m2": 0.149, "conductance_per_fOhm_m2": 0.9714, "perfect_crystal's_ballistic_conductance_per_fOhm_m2": 1.14, "percent_of_channels_reflected": 14.5, "program's_estimate_of_the_k_sum's_error_in_the_conductance_percent": 0.3}}, "range_across_methods_as_percent_of_their_mean": 4.4, "resistivity_that_one_such_boundary_across_a_line_every_10_nm_would_add_uOhm_cm": {"r²SCAN": 1.44, "PBEsol": 1.42, "LAK": 1.49}, "the_boundary": {"about": "In r²SCAN, for the clean boundary in the periodic bicrystal. A bond joins atoms within 3.05 Å. An atom is disturbed if its neighbours lie, as a root mean square, over a tenth of the shortest bond from their places in either grain.", "lattice_constants_A": [3.576, 3.576, 3.576], "energy_J_m2": 0.806, "excess_volume_A3_per_A2": 0.17, "repeat's_area_A2": 56.1, "the_boundary's_plane_is": "a glide plane", "disturbed_atoms_per_nm2": 35.7, "net_bonds_missing_per_nm2": 14.3, "shortest_distances_A": {"bicrystal": {"Cu–Cu": 2.34}, "bulk": {"Cu–Cu": 2.53}}}, "its_electrons": {"method": "r²SCAN", "percent_reflected_at_0.15_eV_below_the_Fermi_level_at_it_and_0.15_eV_above": [14, 14, 15], "least_and_most_Bader_charge_e": {"between_the_crystals": {"Cu": [-0.05, 0.05]}, "in_the_lower_crystal": {"Cu": 0.0}}}, "structure": {"repeat_in_the_plane_A": [[4.3793, 0.0, 0.0], [-1.4598, 12.8093, 0.0]], "lower_crystal": {"fills_the_heights_below_A": 0.083, "vectors_A": [[-4.3793, 0.0, 0.0], [1.4598, -12.8093, 0.0], [-0.7299, 2.4121, 0.2037]], "atoms_A": [["Cu", -0.73, 8.401, 5.89]]}, "atoms_between_A": [["Cu", 3.647, 4.905, 0.183], ["Cu", 2.923, 7.32, 0.386], ["Cu", 2.194, 9.735, 0.589], ["Cu", 1.459, 12.146, 0.796], ["Cu", 2.184, 1.746, 1.006], ["Cu", 1.455, 4.152, 1.207], ["Cu", 0.734, 6.567, 1.405], ["Cu", 0.009, 8.989, 1.607], ["Cu", -0.727, 11.404, 1.814], ["Cu", -0.008, 0.999, 2.021], ["Cu", 3.639, 3.4, 2.223], ["Cu", 2.921, 5.814, 2.419], ["Cu", 2.201, 8.238, 2.618], ["Cu", 1.467, 10.658, 2.829], ["Cu", 2.181, 0.255, 3.046], ["Cu", 1.442, 2.651, 3.257], ["Cu", 0.725, 5.057, 3.44], ["Cu", 0.012, 7.483, 3.629], ["Cu", -0.719, 9.913, 3.84], ["Cu", 2.913, 12.325, 4.066], ["Cu", 3.63, 1.907, 4.283], ["Cu", 2.907, 4.304, 4.465], ["Cu", 2.2, 6.725, 4.642], ["Cu", 1.476, 9.157, 4.844], ["Cu", 0.727, 11.579, 5.072], ["Cu", 1.44, 1.168, 5.31], ["Cu", 0.711, 3.56, 5.506], ["Cu", 0.008, 5.967, 5.654], ["Cu", -0.708, 8.401, 5.84], ["Cu", 2.913, 10.833, 6.08], ["Cu", 3.627, 0.429, 6.345], ["Cu", 2.897, 2.823, 6.548], ["Cu", 2.195, 5.222, 6.693], ["Cu", 1.494, 7.638, 6.852], ["Cu", 0.725, 10.065, 7.068], ["Cu", -0.031, 12.485, 7.332], ["Cu", 0.703, 2.104, 7.595], ["Cu", 0.009, 4.493, 7.747], ["Cu", -0.662, 6.894, 7.844], ["Cu", 2.922, 9.309, 8.049], ["Cu", 2.118, 11.698, 8.356], ["Cu", 2.882, 1.341, 8.621], ["Cu", 2.193, 3.781, 8.809], ["Cu", 1.582, 6.167, 8.93], ["Cu", 0.791, 8.555, 9.073], ["Cu", -0.095, 10.918, 9.305], ["Cu", 0.638, 0.534, 9.535], ["Cu", -0.057, 3.111, 9.925], ["Cu", -0.536, 5.518, 9.958], ["Cu", 3.063, 7.856, 10.017], ["Cu", 2.12, 10.13, 10.401], ["Cu", 1.224, 12.479, 10.609], ["Cu", 2.043, 2.244, 10.781], ["Cu", 1.83, 4.756, 11.127], ["Cu", 1.038, 7.182, 11.182], ["Cu", -0.025, 9.563, 11.341], ["Cu", 4.069, 1.303, 11.6], ["Cu", -0.983, 11.792, 11.591], ["Cu", -0.253, 5.388, 12.375], ["Cu", 3.339, 7.708, 12.366], ["Cu", 0.705, 3.158, 12.625], ["Cu", 1.768, 0.777, 12.784], ["Cu", 1.1, 11.161, 12.839], ["Cu", 1.313, 8.649, 13.185], ["Cu", 1.954, 6.074, 13.357], ["Cu", 2.85, 3.726, 13.565], ["Cu", 3.793, 1.452, 13.95], ["Cu", -1.266, 11.922, 14.008], ["Cu", -0.787, 9.515, 14.041], ["Cu", -0.092, 6.939, 14.431], ["Cu", 0.635, 4.513, 14.661], ["Cu", 1.521, 2.151, 14.893], ["Cu", 0.852, 12.572, 15.037], ["Cu", 1.463, 10.186, 15.157], ["Cu", 2.152, 7.745, 15.345], ["Cu", 2.848, 5.293, 15.61], ["Cu", 3.652, 2.905, 15.917], ["Cu", 0.067, 0.489, 16.122], ["Cu", -0.721, 10.897, 16.219], ["Cu", -0.027, 8.509, 16.371], ["Cu", 0.699, 6.08, 16.634], ["Cu", 1.455, 3.661, 16.899], ["Cu", 2.224, 1.233, 17.114], ["Cu", 1.466, 11.626, 17.273], ["Cu", 2.168, 9.227, 17.418], ["Cu", 2.897, 6.834, 17.621], ["Cu", 3.643, 4.429, 17.886], ["Cu", 0.021, 1.997, 18.127], ["Cu", -0.721, 12.372, 18.312], ["Cu", -0.019, 9.965, 18.46], ["Cu", 0.71, 7.573, 18.656], ["Cu", 1.457, 5.174, 18.894], ["Cu", 2.206, 2.752, 19.122], ["Cu", 2.93, 0.321, 19.325], ["Cu", 2.177, 10.709, 19.501], ["Cu", 2.9, 8.312, 19.683], ["Cu", 3.643, 5.92, 19.9], ["Cu", 0.011, 3.508, 20.126], ["Cu", 0.742, 1.078, 20.337], ["Cu", -0.005, 11.462, 20.526], ["Cu", 0.712, 9.056, 20.709], ["Cu", 1.451, 6.66, 20.921], ["Cu", 2.197, 4.253, 21.137], ["Cu", 2.931, 1.833, 21.348], ["Cu", 2.191, 12.219, 21.547], ["Cu", 2.909, 9.805, 21.743], ["Cu", -0.738, 7.403, 21.945], ["Cu", 0.003, 5.0, 22.152], ["Cu", 0.738, 2.584, 22.359], ["Cu", 1.464, 0.163, 22.561], ["Cu", 0.725, 10.557, 22.759], ["Cu", 1.454, 8.15, 22.96], ["Cu", 2.189, 5.742, 23.171], ["Cu", 2.924, 3.331, 23.377], ["Cu", 3.653, 0.915, 23.581], ["Cu", 2.918, 11.31, 23.784]], "upper_crystal": {"fills_the_heights_above_A": 23.883, "vectors_A": [[4.3793, 0.0, 0.0], [-1.4598, 12.8093, 0.0], [0.7299, -2.4121, 0.2037]], "atoms_A": [["Cu", 3.649, 4.408, 17.873]]}}, "run_times": ["r²SCAN relaxation between two leads, in our DFT code (184 atoms): 33 s on one H200.", "r²SCAN transmission in our DFT code (264 atoms): 1,414 s on one H200.", "PBEsol transmission in our DFT code (264 atoms): 522 s on one H200.", "LAK transmission in our DFT code (264 atoms): 2,460 s on one H200."]}